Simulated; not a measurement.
{"formula": "ScCuAl5", "space_group": "P4/mmm", "property": "electric field gradients and quadrupole couplings", "method": {"name": "r²SCAN", "program": "dft", "known_error": "In our tests on 74 crystals, 83 quadrupole couplings of various elements lay typically 10% from the measured ones, and within 25% four times in five, though small ones can be far off."}, "notes": ["The gradients are for atoms at rest. Vzz is the tensor's principal value of largest size. A coupling is the size of eQVzz/h, for the isotope's tabulated quadrupole moment Q (Stone, IAEA, INDC(NDS)-0833, 2021). A site's number counts its element's sites in the structure's order."], "caution": "Some of these results are doubtful; see the notes after them.", "structure": {"cell": {"a": 4.159, "c": 6.697}, "sites": [["Sc", "1a", 0, 0, 0], ["Cu", "1b", 0, 0, 0.5], ["Al", "1c", 0.5, 0.5, 0], ["Al", "4i", 0, 0.5, 0.2953]], "relaxed_in": "r²SCAN", "starting_structure": "a calculated one from the Alexandria database"}, "values": {"sites": {"Sc": {"Vzz_1e21_V_per_m2": -0.43, "asymmetry": 0.0, "isotope": "45Sc", "quadrupole_coupling_size_MHz": 2.31, "highest_NQR_line_MHz": 0.496}, "Cu": {"Vzz_1e21_V_per_m2": 0.77, "asymmetry": 0.0, "Vzz_axis": "along c", "isotope": "63Cu", "quadrupole_coupling_size_MHz": 4.12, "highest_NQR_line_MHz": 2.06}, "Al1": {"Vzz_1e21_V_per_m2": 1.59, "asymmetry": 0.0, "isotope": "27Al", "quadrupole_coupling_size_MHz": 5.64, "highest_NQR_line_MHz": 1.69}, "Al2": {"Vzz_1e21_V_per_m2": 2.76, "asymmetry": 0.08, "isotope": "27Al", "quadrupole_coupling_size_MHz": 9.78, "highest_NQR_line_MHz": 2.93}}}, "ground_state": {"method": "r²SCAN", "program": "dft", "energy_above_hull_meV_per_atom": 54, "magnetic_order": "none"}, "notes_on_the_results": {"notes": ["By Löwdin's projections, Cu's d orbitals hold 9.67 electrons, and dxy + dx²−y² − (dxz + dyz)/2 − dz² is −0.02, with z along the axis of Vzz. These counts move charge from anions to cations, so they compare only between sites with like neighbours, and to about 0.03 electron. A positive imbalance makes Vzz more positive, but uneven p orbitals, which aren't counted, often outweigh it.", "At Sc, Al1 and Al2, a coarser mesh of k-points may change the gradient by up to a quarter, or by 0.04 × 10²¹ V/m² where it is small."]}, "run_times": {"this_property": ["r²SCAN single point with electric field gradients (7 atoms, 3,468 k-points): 12 s on 16 vCPUs (AMD EPYC).", "r²SCAN single point with electric field gradients (7 atoms, 1,620 k-points): 14 s on 4 vCPUs (AMD EPYC).", "r²SCAN single point (7 atoms, 720 k-points): 11 s on 4 vCPUs (AMD EPYC).", "Together these used 4.9 vCPU-minutes."]}}